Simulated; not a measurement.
{"formula": "Sn2GeTe3", "space_group": "Immm", "property": "orbital make-up of the electronic states", "method": {"name": "r²SCAN+rVV10, with Löwdin's projections of the states", "program": "our DFT code", "known_error": "In our tests on 61 crystals, our DFT code and VASP agreed within 0.05 eV on a centre and 1 point on a share nine times in ten, but another choice of orbitals often changes a share by 10 to 60% of itself, and typically moves a centre by 0.1 eV, or by 0.3 for an early metal's d and 0.7 for a metal's p."}, "notes": ["Our DFT code projects the states on free atoms' orbitals, made orthogonal by Löwdin's method, and our own script averages over energy, so counts and shares are approximate.", "A shell's centre is the mean energy of the middle 80% of its filled states, over all its element's atoms, and its marks are the means around their 10% and 90% points. Its count includes its share of the bonds, so a formally empty shell has one too.", "Energies are from the Fermi level, and states are counted down to −17 eV. A shell may have gaps between its marks, so its centre is a mean and needn't be a level. Weight in a distant band can pull a mark far out, and the centre too.", "Densities of states are of both spins, and are converged to about 5%, except beside narrow peaks and in dips. Those at the Fermi level are averaged over about 0.1 eV, so beside a steep edge they take in its tail.", "The rest of the states lies in shells that aren't named, such as most elements' outer s, or in no orbital, as between the atoms.", "These states are calculated without spin–orbit coupling, which would split Sn 5p and Te 5p."], "caution": "The crystal's structure or ground state is in some doubt; see the notes after the results.", "structure": {"cell": {"a": 4.378, "b": 6.218, "c": 13.176}, "sites": [["Sn", "4i", 0, 0, 0.3311], ["Ge", "2a", 0, 0, 0], ["Te", "2d", 0.5, 0, 0.5], ["Te", "4j", 0.5, 0, 0.1566]], "relaxed_in": "r²SCAN+rVV10", "starting_structure": "a calculated one from the Alexandria database"}, "values": {"filled_shells": {"Sn 5s": {"electrons_per_atom": 1.9, "centre_eV": -6.66, "lower_mark_eV": -10.0, "upper_mark_eV": -1.4}, "Sn 5p": {"electrons_per_atom": 2.0, "centre_eV": null, "lower_mark_eV": null, "upper_mark_eV": -1.6}, "Ge 4s": {"electrons_per_atom": 1.9, "centre_eV": -7.9, "lower_mark_eV": -11.0, "upper_mark_eV": -2.0}, "Ge 4p": {"electrons_per_atom": 2.1, "centre_eV": null, "lower_mark_eV": null, "upper_mark_eV": -1.7}, "Te 5s": {"electrons_per_atom": 1.8, "centre_eV": -11.81, "lower_mark_eV": -12.9, "upper_mark_eV": -7.6}, "Te 5p": {"electrons_per_atom": 4.2, "centre_eV": -3.36, "lower_mark_eV": -7.0, "upper_mark_eV": -1.3}}, "states_at_the_fermi_level_per_eV_per_atom": 0.005, "mean_states_per_eV_per_atom_in_ranges_from_the_fermi_level": {"−1.5 to 0 eV": 0.33, "−0.3 to 0 eV": 0.007, "0 to 0.3 eV": 0.056, "0 to 1.5 eV": 0.52}, "shares_at_the_fermi_level_percent": {"Ge 4p": 66, "Sn 5p": 12, "Te 5p": 8, "Te 5s": 7, "Sn 5s": 3, "Ge 4s": 1, "the rest": 3}, "states_at_the_fermi_level_per_eV_per_atom_of_its_element": {"Sn 5s": 0.0, "Sn 5p": 0.002, "Ge 4s": 0.0, "Ge 4p": 0.021, "Te 5s": 0.001, "Te 5p": 0.001}}, "ground_state": {"method": "r²SCAN+rVV10", "program": "our DFT code", "energy_above_hull_meV_per_atom": 29, "magnetic_order": "none"}, "notes_on_the_results": {"notes": ["Part of Sn 5p lies far down, among the s bands, which pull its lower mark down to −11.4 eV, and can pull its centre too, which comes out at −4.33 eV, so neither is given as a value.", "Part of Ge 4p lies far down, among the s bands, which pull its lower mark down to −10.4 eV, and can pull its centre too, which comes out at −4.11 eV, so neither is given as a value.", "Within 1.5 eV of the Fermi level the density of states, per eV and atom and averaged over about 0.1 eV, is highest (0.79) at +0.80 eV. Within 1.5 eV of the Fermi level it is lowest (0.002) at −0.05 eV.", "The remaining notes are on the crystal's structure and ground state.", "Another structure of this formula, one from the Materials Project in space group P-3m1, lies 8 meV per atom below the crystal.", "The ground state's bands, in r²SCAN+rVV10, touch or overlap only slightly, and that functional can close a real gap."]}, "run_times": {"this_property": ["Our DFT code, r²SCAN+rVV10 single point with density of states (6 atoms, 7×7×7 k-mesh, 16×16×16 k-mesh for the density of states): 33 s on 16 vCPUs (AMD EPYC)."]}}